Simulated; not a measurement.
{"formula": "Rb3RhO3", "space_group": "Cmcm", "property": "relaxed structure and formation energy", "method": {"name": "r²SCAN", "program": "dft", "known_error": "On oxides and halides in our tests, it missed measured formation enthalpies by 0.07 eV per atom and volumes by 1% on average. Its competing phases and elements may have used any of our builds. Put on one zero, their energies agreed within 0.13 meV per atom in nine of ten, but about one magnetic run in fifty ended in another state."}, "notes": ["A learned potential took the relaxation's first steps, and DFT finished it. No distortion of lower symmetry was looked for, except any that an order of spins or orbitals brings, so the crystal may be unstable against one.", "The hull is built from a list of measured and predicted phases of these elements, in the same method. Most of those were relaxed by a learned potential and then loosely by DFT, which in a few left the potential's cell as it was.", "In our tests the cohesive energies of 22 transition metals missed by 0.4 eV per atom on average, and a compound carries its elements' errors in proportion.", "A label such as Rb1 counts that element's sites, in the structure's order.", "The formation energy is relative to bcc Rb, fcc Rh and O₂ molecules.", "Our list of phases has no other structure of this formula, so none was compared.", "In our tests on compounds of Rh, Ir, Pd, Pt or Au with oxygen or a halogen, the gap in r²SCAN was typically 30 to 50% narrower than HSE06's, which may itself be too wide."], "structure": {"cell": {"a": 9.262, "b": 11.507, "c": 5.792}, "sites": [["Rb", "4c", 0, 0.1089, 0.25], ["Rb", "8g", 0.1965, 0.3851, 0.25], ["Rh", "4c", 0, 0.7056, 0.25], ["O", "4c", 0, 0.8659, 0.25], ["O", "8g", 0.175, 0.6307, 0.25]], "relaxed_in": "r²SCAN", "before_relaxation": {"source": "a calculated one from the Alexandria database", "space_group": "Cmcm", "cell": {"a": 9.506, "b": 11.701, "c": 5.855}, "sites": [["Rb", "4c", 0, 0.109, 0.25], ["Rb", "8g", 0.1989, 0.3852, 0.25], ["Rh", "4c", 0, 0.7054, 0.25], ["O", "4c", 0, 0.8661, 0.25], ["O", "8g", 0.1731, 0.6308, 0.25]]}}, "values": {"formation_energy_eV_per_atom": -1.224, "energy_above_hull_meV_per_atom": 0, "cohesive_energy_eV_per_atom": 3.54, "band_gap_eV": 1.11, "gap_is_direct": false, "least_direct_gap_eV": 1.17, "density_g_per_cm3": 4.38, "volume_Å3_per_atom": 22.05, "magnetic_order": "none", "dimensions_of_bonding": 3, "is_polar": false, "nearest_neighbours_Å": {"Rh–O": 1.84, "Rb–O": 2.8}, "neighbours": {"Rb1": "5 O (1 at 2.80, 2 at 2.91 and 2 at 3.02 Å) [RbO₅ square pyramid]", "Rb2": "5 O at 2.82 to 3.16 Å", "Rh": "3 O at 1.84 Å [RhO₃ trigonal plane]", "O1": "1 Rh at 1.84 Å and 5 Rb (1 at 2.80, 2 at 2.82 and 2 at 2.91 Å)", "O2": "1 Rh at 1.84 Å and 5 Rb at 2.83 to 3.16 Å"}, "shortest_distances_of_other_pairs_Å": {"Rb–Rh": 3.49, "Rb–Rb": 3.64}, "lowest_mixture_of_other_formulas": [{"formula": "Rb4RhO4", "space_group": "I4/m", "share_of_atoms": 0.964, "formation_energy_eV_per_atom": -1.27, "structure_is_from": "Alexandria"}, {"formula": "Rh", "share_of_atoms": 0.036}], "energy_above_that_mixture_meV_per_atom": 0}, "notes_on_the_results": {"notes": ["The relaxed crystal is itself among the listed phases, one from Alexandria.", "No moments survive from a start with parallel spins.", "The band gap is indirect, from Γ to a point near k = (0.5, 0.5, 0.43). The least direct gap lies at a point near k = (0.43, 0.27, 0). Here k is in the reciprocal axes of the conventional cell."]}, "run_times": {"relaxation_and_ground_state": ["The learned potential PET-MAD, first guess at the structure, which DFT may not use (14 atoms): 15 s on 4 vCPUs (AMD EPYC).", "r²SCAN single point, 2 runs (14 atoms): 6 s (120 k-points) and 8 s (36 k-points, spin-polarised) on 4 vCPUs (AMD EPYC).", "r²SCAN relaxation (14 atoms, 54 k-points, 5 steps): 7 s on 16 vCPUs (AMD EPYC).", "r²SCAN single point with band energies (14 atoms, 36 k-points, bands at 56 k-points): 14 s on 16 vCPUs (Intel Xeon).", "r²SCAN single point with band energies, 2 runs (14 atoms, 36 k-points): 13 s (bands at 19 k-points) and 17 s (bands at 25 k-points) on 4 vCPUs (Intel Xeon).", "Together these used 9.5 vCPU-minutes."]}}